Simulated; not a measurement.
{"material": "amorphous Ca₀.₉Mg₀.₁O₁ on Ga₂AsSb", "family": "amorphous insulators on silicon, germanium and other cubic channels", "design": {"channel": "Ga2AsSb", "host": "Ca", "guest": "Mg", "share": 0.1, "nitrogen": 0}, "what": "one cell of amorphous Ca₀.₉Mg₀.₁O₁", "formula": "Ca51Mg6O57", "method": "Quenched from the melt with the learned potential PET-MAD, which also gave the vibrations, and relaxed with its cell in r²SCAN (our DFT code). The gap with vibrations is from one snapshot, so its difference from the gap at rest is noisy. A gap is at Γ. It passes over one filled level for every 20 anions, and up to as many empty ones that are spread over fewer than ten atoms. Our DFT code is version 0.2.0, and VASP is version 6.6.1, in our patched build r10. PET-MAD gives forces in two ways, as the gradient of its energy and by a quicker direct prediction, which needn't agree with it. This cell was quenched with the gradient, and the glasses in the method's own check against measurements with the direct forces. The optical permittivity is from r²SCAN in VASP.", "check_against_measurements": {"summary": "This method failed its check, against internal photoemission from one group on 12 channels and photoemission from seven groups on silicon. Between channels, a change in the insulator's conduction edge over the channel's valence edge was 0.68 eV off (root mean square), where 0.5 was allowed and predicting no change gives 0.70. A change of insulator was 0.69 eV off for electrons, against 0.64, and 0.87 for holes, against 0.92. Without silica, both were about twice as far off as predicting no change. Against internal photoemission, the conduction edges of insulators other than silica lay 0.5 eV too low on silicon, on average, and 0.5 eV too high on germanium. Barriers for holes were 0.7 eV too high on average, and Al₂O₃'s and HfO₂'s on silicon 0.9 to 2.3 eV too high. Nine of the alloy channels weren't compared, SiGe among them. The channel's gap, which the barrier for electrons subtracts, is unchecked, as are the density, the permittivity and the bonds.", "properties": {}}, "caveats": ["By our own rule, a cell is partly crystallised if its cations' strongest Bragg peak is over half a perfect crystal's. Glassy ones have 0.15 to 0.4 of it, and some lie between.", "The hybrid's gaps of these glasses can miss those of real films by about 2 eV either way. Silica's is 9.9 eV against a measured 8.9 (Afanas'ev and Stesmans, 2000)."], "quench_ps": 13.8, "partly_crystallised": false, "density_g_cm3": 2.924, "optical_permittivity_zz": 3.295, "gap_ev": {"r2scan": 3.223, "hse06": 4.159, "dielectric_dependent_pbe0": 5.344, "dielectric_dependent_pbe0_with_vibrations": 5.199}, "cations": {"Ca": {"anions_around": 5.235, "median_bond_angstrom": 2.354}, "Mg": {"anions_around": 4.167, "median_bond_angstrom": 2.016}}, "largest_force_left_ev_angstrom": 0.016, "structure_from_learned_potential": {"lattice_angstrom": [[12.07, 0.0, 0.0], [0.0, 12.07, 0.0], [0.0, 0.0, 12.07]], "sites_fractional": [["O", 0.864, 0.411, 0.72], ["O", 0.1325, 0.1408, 0.2678], ["O", 0.7425, 0.6512, 0.8108], ["Ca", 0.3176, 0.174, 0.81], ["O", 0.8084, 0.314, 0.217], ["Ca", 0.3107, 0.5948, 0.8158], ["Ca", 0.9085, 0.8678, 0.5343], ["Mg", 0.8213, 0.0409, 0.6969], ["Ca", 0.5649, 0.7072, 0.2227], ["Ca", 0.7521, 0.1523, 0.4656], ["Ca", 0.6906, 0.3699, 0.6152], ["O", 0.6079, 0.7767, 0.0363], ["O", 0.397, 0.0938, 0.1874], ["O", 0.7524, 0.5232, 0.0229], ["O", 0.6891, 0.0822, 0.3044], ["Ca", 0.8984, 0.3984, 0.3674], ["Ca", 0.3655, 0.5467, 0.2969], ["Ca", 0.4512, 0.1819, 0.0338], ["Mg", 0.4523, 0.3945, 0.71], ["Ca", 0.8527, 0.6698, 0.3791], ["O", 0.0886, 0.0085, 0.9997], ["Ca", 0.6519, 0.4335, 0.2027], ["Ca", 0.1473, 0.3869, 0.0102], ["Ca", 0.3835, 0.4587, 0.0536], ["O", 0.9976, 0.5185, 0.0185], ["O", 0.5431, 0.8899, 0.2759], ["O", 0.7416, 0.7394, 0.5307], ["Ca", 0.2248, 0.9087, 0.9293], ["Ca", 0.4502, 0.3409, 0.4572], ["Ca", 0.6561, 0.1405, 0.8712], ["O", 0.7923, 0.4841, 0.4924], ["O", 0.2769, 0.9164, 0.3277], ["Ca", 0.3494, 0.8607, 0.6948], ["O", 0.3297, 0.1833, 0.4051], ["O", 0.5842, 0.3194, 0.7718], ["O", 0.4746, 0.6748, 0.4009], ["Ca", 0.9445, 0.1207, 0.9573], ["O", 0.7852, 0.2596, 0.9411], ["Ca", 0.7108, 0.9091, 0.368], ["O", 0.4851, 0.542, 0.8846], ["O", 0.3134, 0.4797, 0.6854], ["Ca", 0.4468, 0.7113, 0.9781], ["O", 0.1374, 0.1862, 0.6008], ["O", 0.9766, 0.5544, 0.2839], ["Mg", 0.8336, 0.2687, 0.7867], ["Ca", 0.0947, 0.6657, 0.934], ["Ca", 0.0766, 0.0383, 0.7033], ["Ca", 0.6248, 0.5683, 0.4395], ["Ca", 0.5792, 0.6207, 0.741], ["O", 0.2902, 0.4514, 0.4427], ["O", 0.6, 0.0396, 0.0464], ["O", 0.9789, 0.6651, 0.7797], ["Ca", 0.8658, 0.6272, 0.1428], ["O", 0.5856, 0.2257, 0.4906], ["Ca", 0.85, 0.8095, 0.8278], ["Ca", 0.6269, 0.411, 0.9263], ["O", 0.4692, 0.9733, 0.5616], ["O", 0.2853, 0.2549, 0.9748], ["Ca", 0.3081, 0.0966, 0.5678], ["Ca", 0.4219, 0.8463, 0.4225], ["O", 0.5243, 0.4459, 0.329], ["Mg", 0.4804, 0.9612, 0.1403], ["Ca", 0.736, 0.9034, 0.1097], ["Ca", 0.882, 0.5323, 0.8641], ["Ca", 0.2032, 0.3206, 0.3283], ["Ca", 0.1602, 0.8114, 0.4264], ["Mg", 0.28, 0.072, 0.2943], ["O", 0.0009, 0.6958, 0.5149], ["O", 0.7161, 0.605, 0.2651], ["O", 0.0801, 0.9471, 0.5256], ["O", 0.1239, 0.765, 0.0879], ["Ca", 0.6356, 0.8739, 0.6344], ["O", 0.7624, 0.983, 0.5418], ["Ca", 0.1777, 0.1449, 0.0851], ["O", 0.8595, 0.0472, 0.1074], ["Ca", 0.513, 0.1067, 0.3553], ["O", 0.551, 0.3313, 0.0718], ["O", 0.4144, 0.6329, 0.1381], ["Ca", 0.8618, 0.6003, 0.6251], ["O", 0.0657, 0.3883, 0.4742], ["O", 0.7053, 0.9657, 0.7935], ["O", 0.8502, 0.773, 0.0141], ["Ca", 0.2216, 0.356, 0.589], ["O", 0.4799, 0.0992, 0.8466], ["Ca", 0.7062, 0.1667, 0.1406], ["O", 0.2524, 0.0083, 0.7565], ["O", 0.2121, 0.6664, 0.3113], ["Ca", 0.2822, 0.7891, 0.182], ["O", 0.0238, 0.2514, 0.0681], ["Ca", 0.881, 0.3731, 0.061], ["Mg", 0.7131, 0.6752, 0.9715], ["O", 0.9232, 0.206, 0.4257], ["O", 0.3816, 0.8819, 0.0327], ["O", 0.2351, 0.5434, 0.9676], ["O", 0.8479, 0.8282, 0.2684], ["Ca", 0.9712, 0.2862, 0.5978], ["Ca", 0.9856, 0.8875, 0.1124], ["Ca", 0.9412, 0.1688, 0.2295], ["Ca", 0.1072, 0.5612, 0.4287], ["O", 0.9386, 0.9113, 0.7087], ["Ca", 0.5485, 0.1521, 0.6563], ["O", 0.745, 0.1893, 0.6719], ["O", 0.2215, 0.7603, 0.8182], ["Ca", 0.5434, 0.9257, 0.8989], ["O", 0.3812, 0.2526, 0.6472], ["O", 0.5375, 0.4932, 0.6002], ["Ca", 0.1268, 0.5817, 0.1676], ["Ca", 0.0959, 0.7636, 0.6742], ["Ca", 0.0765, 0.1077, 0.4437], ["O", 0.2384, 0.4251, 0.1816], ["O", 0.5008, 0.7846, 0.7693], ["Ca", 0.3699, 0.5927, 0.5421], ["O", 0.2734, 0.7541, 0.5639], ["O", 0.9427, 0.1515, 0.7671]]}, "structure_after_r2scan": {"lattice_angstrom": [[12.117, 0.171, 0.052], [0.171, 11.903, -0.054], [0.052, -0.054, 12.216]], "sites_fractional": [["O", 0.8615, 0.4194, 0.7208], ["O", 0.1351, 0.1416, 0.2638], ["O", 0.7404, 0.6609, 0.8127], ["Ca", 0.3194, 0.1765, 0.8127], ["O", 0.8058, 0.3142, 0.216], ["Ca", 0.3119, 0.5921, 0.8166], ["Ca", 0.9105, 0.871, 0.5322], ["Mg", 0.8226, 0.047, 0.6921], ["Ca", 0.5621, 0.7059, 0.2238], ["Ca", 0.7554, 0.15, 0.457], ["Ca", 0.6955, 0.3739, 0.6105], ["O", 0.606, 0.7818, 0.0432], ["O", 0.4026, 0.0936, 0.1953], ["O", 0.7486, 0.5292, 0.0237], ["O", 0.6898, 0.0698, 0.302], ["Ca", 0.9003, 0.3954, 0.3634], ["Ca", 0.3654, 0.5431, 0.2954], ["Ca", 0.4469, 0.1808, 0.0415], ["Mg", 0.4577, 0.3924, 0.7095], ["Ca", 0.8513, 0.6632, 0.3827], ["O", 0.0852, 0.0069, 0.9983], ["Ca", 0.6495, 0.4351, 0.199], ["Ca", 0.1451, 0.3868, 0.0134], ["Ca", 0.3811, 0.4572, 0.05], ["O", 0.9953, 0.5223, 0.0202], ["O", 0.5401, 0.888, 0.2811], ["O", 0.7407, 0.7409, 0.5273], ["Ca", 0.2252, 0.908, 0.9281], ["Ca", 0.4502, 0.3337, 0.4563], ["Ca", 0.6522, 0.1461, 0.89], ["O", 0.7966, 0.4844, 0.491], ["O", 0.2762, 0.9148, 0.3285], ["Ca", 0.3487, 0.8578, 0.6964], ["O", 0.3216, 0.1805, 0.4117], ["O", 0.5967, 0.3161, 0.7679], ["O", 0.4716, 0.6687, 0.3985], ["Ca", 0.9412, 0.1245, 0.9573], ["O", 0.7864, 0.2695, 0.9368], ["Ca", 0.7085, 0.8967, 0.3737], ["O", 0.4849, 0.539, 0.8814], ["O", 0.3145, 0.4776, 0.6842], ["Ca", 0.4505, 0.7121, 0.98], ["O", 0.1358, 0.1886, 0.607], ["O", 0.976, 0.5519, 0.2826], ["Mg", 0.8293, 0.2728, 0.7817], ["Ca", 0.0936, 0.6654, 0.933], ["Ca", 0.0768, 0.0402, 0.7031], ["Ca", 0.623, 0.5634, 0.4374], ["Ca", 0.5802, 0.6215, 0.7431], ["O", 0.2902, 0.4511, 0.4414], ["O", 0.5999, 0.0405, 0.0503], ["O", 0.9787, 0.6656, 0.78], ["Ca", 0.8614, 0.6339, 0.1466], ["O", 0.5831, 0.2137, 0.4898], ["Ca", 0.8524, 0.8133, 0.8273], ["Ca", 0.6307, 0.4125, 0.9256], ["O", 0.4702, 0.9665, 0.5644], ["O", 0.2827, 0.253, 0.9784], ["Ca", 0.3129, 0.0955, 0.5741], ["Ca", 0.4172, 0.8415, 0.4267], ["O", 0.5262, 0.4376, 0.3296], ["Mg", 0.4823, 0.9572, 0.1417], ["Ca", 0.7346, 0.9083, 0.1197], ["Ca", 0.8812, 0.5361, 0.866], ["Ca", 0.2045, 0.3208, 0.3261], ["Ca", 0.1601, 0.8123, 0.4261], ["Mg", 0.2817, 0.0716, 0.2949], ["O", 0.0012, 0.6941, 0.516], ["O", 0.7134, 0.6024, 0.269], ["O", 0.0778, 0.9514, 0.524], ["O", 0.1249, 0.7649, 0.0858], ["Ca", 0.6369, 0.8764, 0.6343], ["O", 0.759, 0.9833, 0.5416], ["Ca", 0.1745, 0.1417, 0.0833], ["O", 0.8572, 0.0499, 0.1064], ["Ca", 0.5144, 0.0901, 0.3603], ["O", 0.5538, 0.3284, 0.0669], ["O", 0.416, 0.6298, 0.1372], ["Ca", 0.8641, 0.6008, 0.6256], ["O", 0.0669, 0.3836, 0.4692], ["O", 0.6985, 0.9848, 0.7862], ["O", 0.8494, 0.7782, 0.0121], ["Ca", 0.2225, 0.3539, 0.5868], ["O", 0.4794, 0.1052, 0.8569], ["Ca", 0.7021, 0.1675, 0.1503], ["O", 0.2538, 0.0099, 0.7585], ["O", 0.2093, 0.6663, 0.309], ["Ca", 0.2798, 0.789, 0.1818], ["O", 0.0223, 0.2529, 0.0677], ["Ca", 0.8783, 0.3769, 0.0618], ["Mg", 0.7145, 0.6841, 0.9723], ["O", 0.926, 0.2033, 0.4164], ["O", 0.3793, 0.8846, 0.035], ["O", 0.2338, 0.5399, 0.9649], ["O", 0.8447, 0.819, 0.2644], ["Ca", 0.9633, 0.2866, 0.5929], ["Ca", 0.9833, 0.8875, 0.107], ["Ca", 0.9445, 0.1678, 0.2262], ["Ca", 0.1068, 0.5585, 0.4243], ["O", 0.9381, 0.9108, 0.7052], ["Ca", 0.5611, 0.1499, 0.659], ["O", 0.772, 0.2035, 0.643], ["O", 0.2181, 0.7593, 0.8157], ["Ca", 0.543, 0.9301, 0.8994], ["O", 0.3884, 0.2495, 0.6502], ["O", 0.5384, 0.4943, 0.6009], ["Ca", 0.1237, 0.5842, 0.1673], ["Ca", 0.0946, 0.762, 0.6735], ["Ca", 0.086, 0.1148, 0.4432], ["O", 0.2393, 0.4264, 0.1808], ["O", 0.4984, 0.7858, 0.7782], ["Ca", 0.3691, 0.5892, 0.542], ["O", 0.2748, 0.7568, 0.5616], ["O", 0.9383, 0.1486, 0.7731]]}, "run_times": ["r²SCAN and HSE06 on the channel's crystal in our DFT code (8 atoms): 91 s on 16 vCPUs (AMD EPYC).", "melt and quench of the insulator on the channel with PET-MAD, 10 runs (258 atoms): 601 to 1,507 s each on 16 vCPUs (AMD EPYC, Intel Xeon).", "r²SCAN relaxation of the stack in our DFT code, 10 runs (258 atoms): 373 to 767 s each on 16 vCPUs (AMD EPYC, Intel Xeon).", "melt, quench and vibrations of the glass with PET-MAD, on its energy's gradient, 6 runs (114 atoms): 2,410 to 3,316 s each on 4 vCPUs (AMD EPYC).", "r²SCAN relaxation of the glass in our DFT code, 6 runs (114 atoms): 103 to 361 s each on 16 vCPUs (AMD EPYC, Intel Xeon).", "levels of the glass in our DFT code, once with HSE06 and twice with dielectric-dependent PBE0, 6 runs (114 atoms): 290 to 635 s each on 16 vCPUs (AMD EPYC, Intel Xeon)."]}